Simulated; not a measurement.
{"formula": "Y4Ni2Ag5", "space_group": "P2/m", "property": "optical response and colour of a metal", "method": {"name": "r²SCAN", "program": "dft", "known_error": "In our tests on 21 metals, its reflectance near 633 nm missed the measured one by 4 percentage points in the median, but by 19 to 28 in copper, TiN and AuAl₂, and in an earlier test by 38 in VN."}, "notes": ["The spectrum is that of independent particles, without local fields or spin–orbit coupling. The free electrons' damping isn't calculated, but taken as 0.1 eV. The transitions between bands are smeared by 0.1 eV, and their lifetimes, which would smooth peaks and dips, are left out.", "A reflectance is a flat surface's at normal incidence, and the colour is that of its mirror reflection in daylight. They and ε are means over polarisations. The film is free-standing and has that mean ε, and the sunlight is AM1.5G. The sphere is far smaller than the wavelength, and a value for a range is a mean over photon energy.", "r²SCAN puts the filled d bands of Ag too high, so any transitions from them begin too low, in a true metal by some tenths of an eV.", "The lowest plasmon is taken as the first energy at which ε₁ rises through zero with an ε₂ under 2, or under 5 if that zero is sharp. The strongest peak of energy loss can lie far higher. Over 8 eV ε₁ often grazes zero, so the plasmon can be many eV wide, and another zero could have counted. Its energy hasn't been tested against measurement."], "structure": {"cell": {"a": 7.228, "b": 3.652, "c": 8.838, "beta": 95.95}, "sites": [["Y", "2m", 0.2696, 0, 0.5651], ["Y", "2m", 0.3142, 0, 0.1466], ["Ni", "2n", 0.4333, 0.5, 0.3661], ["Ag", "1b", 0, 0.5, 0], ["Ag", "2n", 0.0484, 0.5, 0.3227], ["Ag", "2n", 0.332, 0.5, 0.8561]], "relaxed_in": "r²SCAN", "starting_structure": "a calculated one from the Alexandria database"}, "values": {"unscreened_plasma_energy_of_free_electrons_eV": 3.54, "least_unscreened_plasma_energy_over_polarisations_eV": 2.81, "polarisation_of_plasmon_and_onset": "in the direction in which the crystal conducts best", "lowest_plasmon_eV": 10.79, "interband_onset_eV": null, "reflectance_percent": {"450 nm": 50, "550 nm": 57, "633 nm": 59, "650 nm": 60}, "permittivity_at_633_nm": {"ε1": -6.6, "ε2": 16}, "interband_ε2": {"0.5 eV": 80, "0.75 eV": 41, "1 eV": 27, "1.25 eV": 25, "1.5 eV": 22, "2 eV": 15, "3 eV": 8.7, "5 eV": 4.8}, "plasmonic_quality_−ε1/ε2_at_633_nm": 0.42, "colour_CIELAB": {"L*": 80, "a*": -1, "b*": 6, "C*": 6}, "sunlight_absorbed_by_an_opaque_piece_percent": 38, "daylight_through_a_10_nm_film_percent": 31, "width_of_hyperbolic_range_eV": 0.0, "absorption_of_a_small_sphere_in_water_um2_per_um3": {"400 to 700 nm": 23, "700 to 1350 nm": 6.0}, "mean_interband_ε2_from_800_to_2500_nm": 35}, "ground_state": {"method": "r²SCAN", "program": "dft", "energy_above_hull_meV_per_atom": 47, "magnetic_order": "none"}, "notes_on_the_results": {"notes": ["The free electrons' plasma energy is 3.54 eV (4.1 at 22° from c, 3.6 along b and 2.8 at 27° from a). The plasmon is given for light polarised in the direction in which the crystal conducts best. That polarisation's ε₁ first rises through zero at 4.50 eV, but with an ε₂ of 4.3 that is too damped to count as a plasmon. With such a loss a zero counts only if its width is under a fifth of its energy, and this one's width is 2.85 eV. The lowest zero that is sharp, or has little loss, is the plasmon at 10.79 eV.", "For light polarised in the direction in which the crystal conducts best, the ε₂ of the transitions between bands is already over 1 at 0.3 eV, the lowest energy that is looked at, so no onset is given. A clear window, in which it stays under 1 just above the plasmon, is looked for only where the plasmon lies under 5 eV.", "At 633 nm, depending on the polarisation, the reflectance runs from 55 to 63%, a contrast of 8 points.", "Between 0.5 and 5 eV, a small sphere of it in water absorbs with its most prominent peak at 4.05 eV, where its cross-section for each volume is 80 μm² per μm³ and ε is −2.2 + 4.4i for the polarisation that absorbs most. The sphere's plasmon needs ε₁ near −3.5 and a small ε₂.", "From 4.50 eV to 5.76 eV, ε₁ is negative for one polarisation and positive for another. But to count as hyperbolic it has to be larger in size than ε₂ in both, and no such range is 0.05 eV wide. Within that stretch it comes nearest at 5.52 eV, where ε is −0.70 + 5.7i along b and 0.67 + 5.4i at 30° from c."]}, "run_times": {"this_property": ["r²SCAN single point with independent-particle optics (11 atoms, 252 k-points, 187 bands, k·p interpolation between the k-points): 94 s on 16 vCPUs (AMD EPYC)."]}}